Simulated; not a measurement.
{"formula": "KGeNbO5", "space_group": "C2/c", "property": "Bader charges", "method": {"name": "r²SCAN, with Bader's analysis of the density", "program": "our DFT code", "known_error": "In our tests on over 100 crystals, our DFT code's and VASP's mean charges of an element differed by 0.01 e in the median, and by about 0.3 e at most, in perchlorates, where our DFT code's match a calculation with all the electrons."}, "notes": ["Sites are numbered by element in the order of the structure's list, and are given only where an element's atoms differ by 0.05 e or more.", "A Bader charge is not an oxidation state: in a salt it's usually smaller, and in an alloy it also counts how the atoms share the space.", "Our own script averages the atoms' charges, and gives any maximum of the density on a bond between two like atoms of a non-metal or metalloid to those atoms.", "The remaining notes are on the crystal's structure and ground state.", "In a wide-gap oxide of Ti, V, Nb, Ta, Mo or W, the gap in r²SCAN is typically 0 to 15% below the measured edge of absorption, by our tests."], "values": {"mean_charges_e": {"K": 0.85, "Ge": 2.49, "Nb": 2.94, "O": -1.26}, "charges_of_unlike_sites_e": {"O1": -1.19, "O2": -1.27, "O3": -1.28}, "mean_basin_volumes_Å3": {"K": 17.3, "Ge": 8.1, "Nb": 9.0, "O": 15.2}}, "structure": {"cell": {"a": 7.046, "b": 9.225, "c": 7.499, "beta": 115.39}, "sites": [["K", "4e", 0, 0.3294, 0.25], ["Ge", "4e", 0, 0.688, 0.25], ["Nb", "4a", 0, 0, 0], ["O", "4e", 0, 0.0542, 0.25], ["O", "8f", 0.0866, 0.2018, 0.608], ["O", "8f", 0.2035, 0.4282, 0.9019]], "relaxed_in": "r²SCAN", "starting_structure": "a calculated one from the Alexandria database"}, "ground_state": {"method": "r²SCAN", "program": "our DFT code", "energy_above_hull_meV_per_atom": 20, "magnetic_order": "none"}, "run_times": {"this_property": ["Our DFT code, r²SCAN single point with Bader charges (16 atoms, 175 k-points): 20 s on 16 vCPUs (Intel Xeon)."]}}